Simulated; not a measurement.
{"formula": "YAgTe2", "space_group": "P-42_1m", "property": "self-trapping of a carrier as a small polaron", "of": {"carrier": "electron"}, "method": {"name": "r²SCAN+rVV10 supercell at one k-point, searched from several distortions in PBEsol, with the carrier's self-interaction avoided by taking its energy from an orbital of the distorted, neutral cell and its forces from a run with a twentieth of it", "program": "VASP 6.6.1, with our DFT code for the permittivities", "known_error": "In 34 cases in oxides and halides, of which only three were free holes, it agreed with measurement on whether a carrier traps itself."}, "notes": ["A starting distortion around a single atom was calculated for Y, and for no other element.", "The values leave out spin–orbit coupling.", "The remaining notes are on the crystal's structure and ground state.", "r²SCAN+rVV10 puts Cu's and Ag's filled d levels too high, so such a compound's gap is typically 0.6 to 1.1 eV too narrow, and can close."], "caution": "The crystal's structure or ground state is in some doubt; see the notes after the results.", "structure": {"cell": {"a": 7.114, "c": 4.633}, "sites": [["Ag", "2a", 0, 0, 0], ["Y", "2c", 0, 0.5, 0.2001], ["Te", "4e", 0.2026, 0.7026, 0.7129]], "relaxed_in": "r²SCAN+rVV10", "starting_structure": "a calculated one from the Materials Project"}, "values": {"trapping_energy_eV": 0.0}, "ground_state": {"method": "r²SCAN+rVV10", "program": "our DFT code", "energy_above_hull_meV_per_atom": 2, "magnetic_order": "none"}, "notes_on_the_results": {"notes": ["The supercell has 48 atoms, and its images lie 10.1 Å apart. In that cell, at one mean-value k-point, away from Γ, VASP relaxed one starting distortion with PBEsol, in which it never bound the electron, and then that one with r²SCAN+rVV10. In r²SCAN+rVV10, at that k-point, the undistorted cell's lowest empty orbital is 76% on Y, 13% on Ag and 11% on Te, counting only what lies within spheres about the atoms, which would miss much of it if it is s-like.", "No self-trapped electron was found. From the likeliest starting structure it spread too far to count as localised in both functionals, even when the forces that it exerts on the atoms were artificially increased. So the trapping energy is given as 0. A large polaron, wider than the cell, isn't ruled out.", "The remaining notes are on the crystal's structure and ground state.", "Only estimates put some other structures of this formula higher, so one may still be lower. They rest on stored DFT results in our DFT code's r²SCAN, shifted by a fit to the scale of our DFT code's r²SCAN+rVV10. Only the shift depends on structures that a learned potential relaxed."]}, "run_times": {"this_property": ["Our DFT code, r²SCAN single point, 2 runs (8 atoms): 10 s (48 k-points) and 25 s (160 k-points) on 4 vCPUs.", "Our DFT code, r²SCAN single point with band energies, 4 runs (8 atoms, 48 k-points): from 9 s (bands at 6 k-points) to 16 s (bands at 46 k-points) on 4 vCPUs (Intel Xeon), summing to 51 s.", "Our DFT code, r²SCAN DFPT Γ-point phonons, permittivity and Born charges with their ground state (8 atoms, 90 k-points, further k-points of its own for the field's response): 65 s on 16 vCPUs (AMD EPYC)."]}}